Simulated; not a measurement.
{"formula": "KBrF2", "space_group": "R-3m", "property": "refractive index and optical absorption", "method": {"name": "r²SCAN by independent particles, moved to HSE06's gap, without excitons, local fields, phonons or spin–orbit coupling", "program": "dft", "known_error": "In our tests on 54 crystals with direct gaps over 1.2 eV, it missed the refractive index measured below the gap by 3% on average, while Abbe numbers were about a quarter too high, and absorption near the edge was often only half the measured."}, "notes": ["Local fields, which are strong in a molecule or a molecular ion, would lower the index most along its bonds, and can halve the birefringence.", "The onsets rest on HSE06's gap, which is too narrow in such halides, and leave out excitons, which lower a real edge and so take back part of that error. In our tests on five, that gap lay from 1.5 eV under the measured edge of absorption to 0.3 above it.", "Coordinates of k are in the reciprocal axes of the conventional cell.", "The remaining notes are on the crystal's structure and ground state.", "The gap of a halide in r²SCAN is typically 25 to 35% too narrow, by our tests."], "caution": "Some of these results are doubtful; see the notes after them.", "values": {"refractive_index_at_long_wavelengths": 1.53, "electronic_permittivity": 2.33, "refractive_index_at_589_nm": 1.54, "refractive_index_at_589_nm_by_polarisation": {"across c": 1.41, "along c": 1.78}, "birefringence_at_long_wavelengths": 0.339, "birefringence_at_589_nm": 0.366, "abbe_number": 40, "onset_of_direct_absorption_at_1_per_μm_eV": 5.77, "onset_above_band_gap_eV": 1.46, "onset_of_direct_absorption_at_10_per_μm_eV": 6.93, "direct_absorption_at_589_nm_per_μm": 0, "efficiency_of_an_ideal_solar_cell_0.5_μm_thick_by_direct_absorption_percent": 0.0}, "structure": {"cell": {"a": 4.322, "c": 17.709}, "sites": [["K", "3a", 0, 0, 0], ["Br", "3b", 0, 0, 0.5], ["F", "6c", 0, 0, 0.3882]], "relaxed_in": "r²SCAN", "starting_structure": "a calculated one from the Open Quantum Materials Database"}, "ground_state": {"method": "r²SCAN", "program": "dft", "energy_above_hull_meV_per_atom": 0, "magnetic_order": "none"}, "notes_on_the_results": {"notes": ["Every transition is moved up by 1.19 eV, which makes the least direct gap 4.40 eV, as in HSE06. The band gap in HSE06 is 4.31 eV, and without phonons nothing is absorbed between the two.", "The transition across r²SCAN's least direct gap, at the zone-boundary point k = (0, 0, 1.5), is forbidden or nearly so: its Kane energy 2|p|²/m is under 0.01 eV. The first transition at that point whose mean Kane energy is 1 eV or more lies 2.45 eV higher.", "Direct absorption that is under 1 per μm, but can still matter in a thick piece, begins at the least direct gap of 4.40 eV.", "Some polarisation reaches 1 per μm at 5.60 eV, but from 5.88 to 6.82 eV none does, and only at 6.95 eV do they all. By axis, it is first reached at 6.95 eV across c and 5.60 eV along c. In between, the strongest absorption falls back to 0.00 per μm, at 6.07 eV.", "Up to 11 eV, the mean ε₂, smoothed by 0.1 eV, has peaks of 11 at 7.7 eV and 0.89 at 9.0 eV.", "Spin–orbit coupling, which is left out, narrows the least direct gap by 0.16 eV, and may move the onsets by as much.", "A weaker band lies below the main absorption, and the onset at 1 per μm may be either's."]}, "run_times": {"this_property": ["HSE06 single point with band energies (4 atoms, 108 k-points, bands at 2 k-points): 9 s on 16 vCPUs (AMD EPYC).", "r²SCAN single point with independent-particle optics (4 atoms, 196 k-points, 34 bands, k·p interpolation between the k-points): 25 s on 4 vCPUs (AMD EPYC).", "r²SCAN single point with independent-particle optics (4 atoms, 196 k-points, 1 k-point for the optics, 9 empty bands): 5 s on 4 vCPUs (AMD EPYC).", "Together these used 4.4 vCPU-minutes."]}}